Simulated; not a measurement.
{"step": "H in the O vacancy + H on a nearby anion → the vacancy + H₂, in a cell of charge +2", "site": "a vacancy of O", "place": "5.9 Å into the monoclinic HfO₂ from interface 1, monoclinic HfO₂(001) under amorphous SiO₂", "stack": "monoclinic HfO₂(001) on amorphous SiO₂", "series": ["the reactions of one O vacancy (at O52, a vacancy of O) in a stack of monoclinic HfO₂(001) on amorphous SiO₂, by the reagent", "the step H in the O vacancy + H on a nearby anion → the vacancy + H₂, in a cell of charge +2, at the O vacancy of monoclinic HfO₂ in a stack of monoclinic HfO₂(001) on amorphous SiO₂, by its depth at interface 1, monoclinic HfO₂(001) under amorphous SiO₂"], "model": "The clean cell has 267 atoms and is 11.5 × 11.6 Å in the plane. It repeats 13 Å of monoclinic HfO₂ and 14 Å of amorphous SiO₂, with no vacuum. The periodic stack has 13 Å of monoclinic HfO₂(001), at its own lattice, and 14 Å of amorphous SiO₂, with two abrupt interfaces and no hydrogen. The glass was melted and quenched between the crystal's faces, with springs to keep the crystal whole, on the learned potential NEP89, and then annealed on the learned potential PET-MAD, while a restraint kept the layers from polarising along the normal. This one was chosen from 8 that r²SCAN relaxed, by their energies, gaps, built-in fields and odd coordinations. r²SCAN aged it by keeping whichever of 377 local disturbances lowered it, and relaxed its atoms and its period. It is one model of many possible local structures.", "method": "Plane-wave PAW DFT in our DFT code, with waves that fade out about a cutoff of 510 eV and end at 561, the one k-point (¼, ¼, ¼) and 0.01 eV of Gaussian smearing. A model of springs sketched routes for this step, with its possible partners and the sides from which they meet. A learned potential followed those, and proposed 4 routes. The meta-GGA r²SCAN took a single point at each one's top, and relaxed the ends of the lowest 3, with all atoms free in a fixed lattice. It ran a climbing-image nudged elastic band of five inner images on 3 of them, and the one with about the lowest top is given, with a preference for the named bonds and for low ends. The screened hybrid HSE06 then relaxed that route's ends and band again. The values in the double range-separated hybrid HISS are single points on HSE06's structures. A charge's periodic images are removed by this study's own solution of Komsa and Pasquarello's model for layered dielectrics. A band edge is the bulk's in the same functional, lined up by the potential in its layer. Every functional's start, top and end were solved with a search for lower electronic states. This is one step at one site of one model, and another mechanism can be lower. The energies have no vibrations, tunnelling or temperature.", "known_errors": "Against 10 measured activation energies of H₂'s reaction with dangling bonds and of the H's loss, with zero-point terms, HSE06 was 0.35 eV off on average (16% of their size). That missed our marks, but beat predicting no change between like cases. The others' mean misses were: HISS 0.36 eV (17%), r²SCAN 0.39 eV (18%). At the Si and Ge of a channel, its barriers counted from H₂ in the gas were on average 0.33 eV too low (21%), and its energies to free an H atom 0.48 eV too high (18%). Some of the measured barriers count from H₂ dissolved in the oxide, which could move that first error by 0.1 eV (6%) either way. Those are all in Si, SiGe, SiC or SiO₂, and no other material's, passivant's or step's energy was checked. In 162 cases drawn at random, a wider search from another seed found a top over 0.1 eV lower in r²SCAN for 11, by up to 1.05 eV (65% of its barrier). In 124 cases, VASP's r²SCAN barrier on the same structures differed by 0.01 eV on average (0.9%).", "notes": ["In r²SCAN another route's start, with the reactants placed otherwise, lies 0.07 eV under this one's, so the barrier from there is that much higher."], "conventions": "The reaction energy is the end's less the start's. Each is this route's own local minimum, with the reactants or the products side by side, and their lowest form can lie well under it. Atoms keep their numbers in the clean stack, but for added ones and the site's own H, which follow those, and z runs across the layers. Each near atom is given in one periodic image, so a bond may cross the cell's edge. An IAO charge is an atom's charge in our DFT code's intrinsic atomic orbitals. This thin cell's gap is wider than the bulk's, so it can hold a carrier on atoms that it would leave in a thick layer.", "bonds_in_HSE06": {"broken": ["Hf33–H268", "O82–H269"], "formed": ["Hf23–H269", "Hf27–H269", "H268–H269"]}, "barrier_eV": {"HSE06": 0.96, "HISS": 1.05, "r²SCAN": 0.82}, "reverse_barrier_eV": {"HSE06": 0.09, "HISS": 0.13, "r²SCAN": 0.09}, "reaction_energy_eV": {"HSE06": 0.87, "HISS": 0.93, "r²SCAN": 0.73}, "agreement_of_the_functionals": {"spread_of_the_barrier": "0.23 eV, or 24% of HSE06's barrier", "all_give_the_reaction_energy_one_sign": true}, "paths": {"HSE06": {"distance_along_it_angstrom": [0.0, 0.3, 0.7, 1.15, 1.57, 2.09, 2.63], "uncorrected_energy_eV": [0.0, 0.02, 0.13, 0.45, 0.93, 0.87, 0.84], "lengths_angstrom": {"Hf23–H268": [2.24, 2.27, 2.32, 2.37, 2.37, 2.43, 2.53], "Hf23–H269": [2.83, 2.68, 2.44, 2.22, 2.2, 2.28, 2.33], "Hf27–H268": [2.11, 2.11, 2.1, 2.08, 2.13, 2.2, 2.28], "Hf27–H269": [2.81, 2.67, 2.58, 2.52, 2.36, 2.22, 2.19], "Hf33–H268": [2.23, 2.23, 2.28, 2.45, 2.59, 2.53, 2.54], "O82–H269": [0.97, 0.96, 0.97, 1.02, 1.47, 1.89, 2.25], "H268–H269": [2.4, 2.15, 1.77, 1.31, 0.87, 0.78, 0.77]}}, "r²SCAN": {"distance_along_it_angstrom": [0.0, 0.41, 0.75, 1.18, 1.55, 2.03, 2.62], "uncorrected_energy_eV": [0.0, 0.04, 0.16, 0.47, 0.8, 0.75, 0.71], "lengths_angstrom": {"Hf23–H268": [2.24, 2.29, 2.34, 2.37, 2.37, 2.42, 2.52], "Hf23–H269": [2.82, 2.6, 2.39, 2.19, 2.2, 2.28, 2.33], "Hf27–H268": [2.11, 2.11, 2.1, 2.08, 2.12, 2.2, 2.28], "Hf27–H269": [2.79, 2.63, 2.57, 2.51, 2.37, 2.23, 2.19], "Hf33–H268": [2.23, 2.24, 2.29, 2.47, 2.57, 2.52, 2.54], "O82–H269": [0.97, 0.97, 0.98, 1.06, 1.47, 1.87, 2.26], "H268–H269": [2.38, 2.03, 1.7, 1.24, 0.87, 0.78, 0.77]}}}, "hydrogen's_vibrations_in_r²SCAN": {"moving_atoms_with_all_others_held": ["H268", "H269"], "harmonic_modes_per_cm": {"start": [552, 772, 863, 1046, 1261, 3525], "top": [37, 539, 987, 1080, 1606, 2448], "end": [340, 382, 590, 797, 1291, 3976]}, "note": "The top's unstable mode needs atoms that are held here, so it isn't among these, and the top's zero-point term keeps a mode too many.", "zero_point_energy_to_add_eV": {"barrier": {"H": -0.082, "D": -0.058}, "reverse_barrier": {"H": -0.042, "D": -0.03}, "reaction_energy": {"H": -0.04, "D": -0.028}}}, "rates": {"about": "Estimates as (kT/h) exp(−barrier/kT), with any zero-point term above, and with no entropy or tunnelling. They are for atoms that already lie as at that end, so the supply of a reactant isn't in them. A barrier under 0.15 eV has none, nor has a path with no top between its ends, or an end that is held or that lies over a dip. The isotope ratio is from the harmonic partition functions of the modes above. An error of 0.1 eV is a factor of 18 at 125 °C, and of 6 at 400 °C.", "forward at 125 °C": {"log10_per_second": {"HSE06": 1.8, "HISS": 0.7, "r²SCAN": 3.6}, "spread_in_decades": 2.9, "rate_over_that_with_D_for_every_moving_H": 1.6}, "forward at 400 °C": {"log10_per_second": {"HSE06": 6.6, "HISS": 5.9, "r²SCAN": 7.6}, "spread_in_decades": 1.7, "rate_over_that_with_D_for_every_moving_H": 1.3}}, "electrons_in_HSE06": {"gap of monoclinic HfO₂, eV": 5.68, "start": {"iao_charges": {"H268": -0.34, "H269": 0.38, "Hf23": 1.55, "Hf27": 1.47, "Hf33": 1.49, "O82": -0.74}, "localised orbitals over the valence edge of monoclinic HfO₂": [{"eV": 5.46, "spin": "both", "filling": 0.0, "largest_shares": {"Hf27": 0.1, "Hf23": 0.09, "H268": 0.05, "Hf24": 0.04}}]}, "top": {"iao_charges": {"H268": -0.15, "H269": 0.19, "Hf23": 1.52, "Hf27": 1.46, "Hf33": 1.53, "O82": -0.78}, "localised orbitals over the valence edge of monoclinic HfO₂": [{"eV": 5.32, "spin": "both", "filling": 0.0, "largest_shares": {"Hf27": 0.13, "Hf33": 0.13, "H268": 0.11, "H269": 0.07}}]}, "end": {"iao_charges": {"H268": 0.09, "H269": 0.03, "Hf23": 1.5, "Hf27": 1.46, "Hf33": 1.52, "O82": -0.78}, "localised orbitals over the valence edge of monoclinic HfO₂": [{"eV": 5.34, "spin": "both", "filling": 0.0, "largest_shares": {"Hf27": 0.11, "H269": 0.07, "Hf33": 0.06, "H268": 0.05}}]}}, "ends_in_HSE06": {"start": [{"atom": "H268", "bonds_angstrom": {"Hf27": 2.112, "Hf33": 2.226, "Hf23": 2.239}, "bond_angles_degrees": [103.3, 108.4, 148.2]}, {"atom": "H269", "bonds_angstrom": {"O82": 0.968}}, {"atom": "Hf23", "bonds_angstrom": {"O59": 2.046, "O61": 2.047, "O69": 2.121, "O77": 2.125, "O79": 2.156, "O82": 2.223, "H268": 2.239}}, {"atom": "Hf27", "bonds_angstrom": {"O53": 2.035, "O67": 2.051, "H268": 2.112, "O89": 2.131, "O64": 2.156, "O73": 2.189, "O74": 2.201}}, {"atom": "Hf33", "bonds_angstrom": {"O92": 2.016, "O89": 2.046, "O108": 2.103, "O114": 2.16, "O79": 2.162, "O70": 2.178, "H268": 2.226}}, {"atom": "O82", "bonds_angstrom": {"H269": 0.968, "Hf17": 2.213, "Hf23": 2.223, "Hf13": 2.232}, "bond_angles_degrees": [89.8, 96.9, 102.6, 105.1, 120.0, 143.1]}], "end": [{"atom": "H268", "bonds_angstrom": {"H269": 0.766}}, {"atom": "H269", "bonds_angstrom": {"H268": 0.766, "Hf27": 2.188, "Hf23": 2.331}, "bond_angles_degrees": [86.9, 95.9, 163.5]}, {"atom": "Hf23", "bonds_angstrom": {"O77": 2.028, "O59": 2.044, "O82": 2.07, "O61": 2.081, "O69": 2.111, "O79": 2.199, "H269": 2.331}}, {"atom": "Hf27", "bonds_angstrom": {"O67": 2.004, "O53": 2.024, "O74": 2.11, "O64": 2.118, "O89": 2.176, "H269": 2.188, "O73": 2.19}}, {"atom": "Hf33", "bonds_angstrom": {"O92": 2.027, "O108": 2.043, "O89": 2.052, "O114": 2.129, "O70": 2.139, "O79": 2.17}}, {"atom": "O82", "bonds_angstrom": {"Hf23": 2.07, "Hf13": 2.103, "Hf17": 2.112}, "bond_angles_degrees": [105.3, 107.8, 139.3]}]}, "near_atoms_in_HSE06_angstrom": {"start": {"H269": [0.01, -0.3, -1.26], "H268": [-0.07, -0.06, 1.13], "O82": [-0.14, 0.65, -1.4], "Hf23": [-0.57, 1.97, 0.33], "O64": [2.08, -0.76, -0.58], "Hf27": [0.94, -1.89, 0.85], "O59": [1.43, 2.1, -0.04], "O53": [-0.86, -2.45, 0.07], "Hf17": [1.95, 1.18, -1.9], "O79": [-1.9, 1.34, 1.91], "O69": [-2.4, 1.58, -0.67], "Hf13": [-2.13, 0.2, -2.3], "O99": [-0.94, -1.52, -2.46], "O89": [-0.14, -2.09, 2.68], "Hf33": [-1.19, -0.37, 3.03], "O73": [2.51, -0.95, 2.06], "O70": [-2.79, -1.16, 1.78], "O74": [1.39, -3.23, -0.84], "O92": [0.55, 0.44, 3.67], "O103": [1.79, -0.45, -3.23], "Hf18": [-0.52, -3.44, -1.8], "O77": [-0.81, 3.66, -0.93], "O61": [-0.5, 3.5, 1.69], "O125": [-0.96, 0.64, -4.02], "O88": [2.13, 2.5, 2.55], "O91": [1.39, 2.93, -2.68], "Hf36": [2.56, 0.69, 3.4], "O67": [1.76, -3.51, 1.8], "Hf7": [-0.01, -1.11, -4.3], "O114": [-1.7, 1.09, 4.54], "O108": [-2.38, -1.4, 4.42]}, "top, those over 0.1 Å from the start": {"H269": [0.0, 0.0, 0.0], "H268": [0.03, -0.09, 0.86], "O82": [-0.17, 0.68, -1.29], "Hf23": [-0.61, 2.1, 0.24], "Hf27": [1.0, -1.98, 0.8], "Hf17": [1.85, 1.15, -1.87], "O79": [-1.8, 1.29, 1.88], "Hf13": [-2.02, 0.21, -2.25]}, "end, those over 0.1 Å from the start": {"H269": [0.02, -0.07, 0.75], "H268": [0.48, 0.14, 1.33], "O82": [-0.19, 0.76, -1.33], "Hf23": [-0.63, 2.1, 0.19], "Hf27": [1.02, -2.01, 0.79], "Hf17": [1.81, 1.15, -1.86], "O79": [-1.79, 1.27, 1.86], "O69": [-2.5, 1.65, -0.67], "Hf13": [-2.01, 0.22, -2.24], "Hf33": [-1.24, -0.42, 3.11], "O77": [-0.86, 3.75, -0.96]}}, "other_routes_in_r²SCAN": ["Its top lies 0.06 eV over the given one's.", "Its top lies 0.14 eV over the given one's."], "run_times": ["r²SCAN relaxation in our DFT code (267 atoms): 128 s on 16 vCPUs (AMD EPYC).", "r²SCAN single point with a search for lower states in our DFT code, 4 runs (267 to 268 atoms): 174 to 383 s each on 32 vCPUs (AMD EPYC, AMD EPYC 9755).", "sketches of the reaction's routes from a model of springs: 5 s on 2 vCPUs (AMD EPYC).", "searches for saddles and their ends with a learned potential, and not DFT (268 atoms): 36 s on one shared H100.", "r²SCAN single point in our DFT code, 4 runs (268 atoms): 76 to 277 s each on 16 vCPUs (AMD EPYC 9R45, Intel Xeon).", "r²SCAN relaxation of a reaction's end in our DFT code, 6 runs (268 atoms): 165 to 326 s each on 16 vCPUs (AMD EPYC, Intel Xeon, Intel Xeon 6975P-C).", "r²SCAN elastic band in our DFT code, 3 runs (268 atoms): 1,004 to 2,488 s each on 32 vCPUs (AMD EPYC 9755, Intel Xeon).", "HSE06 relaxation in our DFT code (267 atoms): 445 s on 32 vCPUs (AMD EPYC).", "HSE06 single point with a search for lower states in our DFT code (267 atoms): 61 s on one H200.", "HSE06 relaxation of a reaction's end in our DFT code (268 atoms): 22 s on one H100.", "HSE06 relaxation of a reaction's end in our DFT code (268 atoms): 322 s on 32 vCPUs (Intel Xeon).", "HSE06 elastic band in our DFT code (268 atoms): 158 s on one H100.", "HSE06 single point with a search for lower states in our DFT code, 3 runs (268 atoms): 64 to 65 s each on one H100.", "HISS single point with a search for lower states in our DFT code, 3 runs (268 atoms): 82 to 85 s each on one H100.", "HISS single point with a search for lower states in our DFT code (267 atoms): 89 s on one H200.", "r²SCAN displacements of hydrogen in our DFT code, 3 runs (268 atoms): 579 to 1,241 s each on 16 vCPUs (AMD EPYC, Intel Xeon Platinum 8488C)."]}